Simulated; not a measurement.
{"property": "XPS core-level shifts at a defect", "host": "4H-SiC", "formula": "SiC", "space_group": "P6_3mc", "defect": "P on a site of C next to an interstitial C", "symbol": "P_C–C_i(-1)", "charge": -1, "series": ["Core-level shifts of P in 4H-SiC", "Core-level shifts of the host's atoms around a guest on a site of C next to an interstitial C in 4H-SiC"], "method": "Every value is calculated by DFT, and not measured, in the plane-wave PAW program VASP 6.6.1. The cell has 160 sites, on a lattice from r²SCAN in our DFT code, with one mean-value k-point, a cutoff of 410 eV and the PAW files C, P_GW and Si_GW. The start is the lowest state of this charge in an earlier search of many sites, shapes and spins, in r²SCAN and HSE06, and in further HSE06 relaxations that bettered it. Its relaxation is in the meta-GGA r²SCAN, as a closed shell. That state's bonds, charges and core levels are used to choose at most three atoms, within 5.5 Å of the defect. On that structure, r²SCAN, the screened hybrid HSE06 and the GGA PBEsol give each one's binding energy as the difference of two total energies (ΔSCF), without and with a whole core hole. Its electron leaves the cell, the valence electrons relax, and the atoms and the other core electrons are held. The hole has no spin, and there is no spin–orbit coupling. Such an energy holds a constant of the PAW file, so only its shift is given, from a reference in the same supercell. Our own code aligns each cell with the perfect one by its far atoms' core levels, and takes out the potential of a charged defect's images, as Kumagai and Oba's point charges (Phys. Rev. B 89, 195205) in the crystal's calculated static permittivity. Bader charges are from critic2, with the smooth valence density summed in the whole density's basins, so they can differ from all-electron ones. The warm-ups start from neutral atoms' density, which in a charged cell draws a harmless warning from VASP's mixer (BRMIX).", "definitions": "A positive shift is to a higher binding energy. It's that between two peaks of one sample, with one Fermi level, in the limit of few defects. A defect that moves the Fermi level also moves all the peaks together, which isn't counted. A charged defect's own potential is counted, with no screening by free carriers or by a nearby defect of the other sign. The initial-state part is from the Kohn–Sham core level in the ground state, and the screening part is the rest, which is negative where the electrons screen the hole better than at the reference. The final state is the one that an SCF with a closed shell reached, and there are no satellites, widths or intensities. Few atoms lie beside a dilute defect, so a shift doesn't show that its peak could be seen. A small v is a vacancy.", "lab_check": "This method missed its lab check, whose mark was a mean miss of 25%. On 36 shifts of a host's atom with one or two known bonds changed, r²SCAN's mean miss was 0.63 eV, or 56% of the measured shifts' mean size (59% in HSE06 and 52% in PBEsol). Of the 34 that were measured at 0.3 eV or more, it gave 33 the right sign and 1 almost no shift, but it gave the smaller shift of Si–H in silicon the wrong sign. All are lines of O, C, Si, Ge or As, so no metal's line was checked, and none was measured at a lone defect in a bulk crystal. They are of the same bond at a surface, at an interface or in a film, where its strain, screening and charge differ. Our shift was too large in 13 of the 14 where our defect was charged (mostly O–H), and too small in 15 of the 22 where it was neutral. On 6 shifts between two forms of a guest, mostly in heavily doped or implanted samples, r²SCAN's mean miss was 2.55 eV (89%), with every sign right. Most of that miss is from two shifts in SiO₂ between forms of opposite charge, which it made about 2.5 times too large.", "known_error": "In our tests in r²SCAN, a cell about twice as large moved 35 shifts at 16 charged defects by a mean 0.02 eV (1.5% of their mean size) and at most 0.08, and 12 shifts at 6 neutral ones by a mean 0.04 eV (6%) and at most 0.15, at a deep defect in silicon. A cutoff of 600 eV with harder PAW files for the light elements moved 20 shifts by a mean 0.01 eV (0.7%). Like atoms' core levels in the perfect cells differ by up to 0.04 eV, and mostly by under 0.01, so a shift of under 0.1 eV means little. Searching 61 defects again, with three times the random moves, found a lower state at 7 of their 183 stable charges (4%).", "notes": ["The two parts aren't bonded to each other, but lie on opposite sides of one Si.", "In our tests on a few gas molecules, the frozen core of this PAW file for P made P 2p shifts about 8% larger than all-electron ΔSCF's in PySCF.", "In our tests on a few gas molecules, the frozen core of this PAW file for Si made Si 2p shifts about 10% larger than all-electron ΔSCF's in PySCF with bonds to F or Cl, and about 20% with bonds to O."], "lines": [{"line": "P 2p", "atom": "P1", "which": "the defect's own P", "neighbours_in_r²SCAN": "4 Si at 2.15 to 2.32 Å", "Bader_charge_in_r²SCAN_e": -1.95, "against": "the line of P_Si(+1) in the same crystal", "shift_eV": {"r²SCAN": -4.13, "HSE06": -4.2, "PBEsol": -3.88}, "agreement_between_methods": "The three methods agree on the sign. They span 0.32 eV, or 8% of their mean size.", "parts_in_r²SCAN_eV": {"initial_state": -3.98, "screening": -0.15}, "alignment_and_images_included_in_r²SCAN_eV": -0.55, "reference_sites_in_r²SCAN": [{"neighbours": "4 C at 1.82 Å", "Bader_charge_e": 2.33}]}, {"line": "C 1s", "atom": "C2", "which": "part of the defect itself, on no site of C's own or sharing one", "neighbours_in_r²SCAN": "1 C at 1.46 Å and 3 Si at 1.70 to 1.96 Å", "Bader_charge_in_r²SCAN_e": -1.98, "against": "the mean line of C's sites in the perfect crystal", "shift_eV": {"r²SCAN": -2.24, "HSE06": -2.34, "PBEsol": -2.05}, "agreement_between_methods": "The three methods agree on the sign. They span 0.29 eV, or 13% of their mean size.", "parts_in_r²SCAN_eV": {"initial_state": -2.07, "screening": -0.17}, "alignment_and_images_included_in_r²SCAN_eV": -0.22, "reference_sites_in_r²SCAN": [{"share": 0.5, "neighbours": "4 Si at 1.88 to 1.90 Å", "Bader_charge_e": -2.73, "shift_from_the_mean_eV": -0.03}, {"share": 0.5, "neighbours": "4 Si at 1.89 Å", "Bader_charge_e": -2.73, "shift_from_the_mean_eV": 0.03}]}, {"line": "Si 2p", "atom": "Si7", "which": "the Si whose bonds the defect changes most, or one of several such, which is on or near a site of its own, 2.1 Å from the nearest part of the defect", "neighbours_in_r²SCAN": "3 C at 1.86 to 1.87 Å and 1 P at 2.15 Å", "Bader_charge_in_r²SCAN_e": 2.65, "against": "the line of Si on the same kind of site in the perfect crystal", "shift_eV": {"r²SCAN": -0.35, "HSE06": -0.34, "PBEsol": -0.34}, "shift_from_the_mean_line_of_all_its_sites_eV": {"r²SCAN": -0.33, "HSE06": -0.32, "PBEsol": -0.32}, "agreement_between_methods": "The three methods agree on the sign. They span 0.01 eV, or 3% of their mean size.", "parts_in_r²SCAN_eV": {"initial_state": -0.25, "screening": -0.1}, "alignment_and_images_included_in_r²SCAN_eV": -0.2, "reference_sites_in_r²SCAN": [{"share": 0.5, "neighbours": "4 C at 1.88 to 1.89 Å", "Bader_charge_e": 2.74, "shift_from_the_mean_eV": -0.02}, {"is_this_atom's": true, "share": 0.5, "neighbours": "4 C at 1.89 to 1.90 Å", "Bader_charge_e": 2.73, "shift_from_the_mean_eV": 0.02}]}], "structure_in_r²SCAN": {"shape": "One P lies on a 4-fold site of C, with 4 Si at 2.15 to 2.32 Å. One C lies 0.91 Å from a 4-fold site of C, with 1 C at 1.46 Å and 3 Si at 1.70 to 1.96 Å. Those two atoms are 4.13 Å apart. Of the host's other atoms, these have drawn apart: Si–C from 1.89 to 2.88 Å. The site of C that holds P is of kind 2 of 2, which has 4 Si at 1.89 Å in the perfect crystal. The site of C that holds C and C is of kind 2 of 2, which has 4 Si at 1.89 Å in the perfect crystal.", "largest_force_eV_per_Å": 0.02, "triplet_above_the_closed_shell_at_this_structure_and_k_point_eV": 1.46, "nearest_and_most_shifted_atoms": {"columns": "atom, x, y and z (Å from the defect's middle), Bader charge (e), and initial-state shift (eV; C 1s, P 2p and Si 2p) from its own site in the perfect crystal, or for one of the defect's own atoms from its reference", "rows": ["P1 0.155 0.194 2.049 -1.95 -3.98", "C2 -0.155 -0.194 -2.049 -1.98 -2.07", "C3 0.592 0.515 -3.082 -2.08 -1.43", "Si4 -1.695 -0.907 -2.054 +2.75 -1.53", "Si5 0.082 0.130 -0.273 +2.73 -0.93", "Si6 1.740 -0.664 -2.216 +2.79 -0.64", "Si7 -1.542 1.176 2.925 +2.65 -0.25", "Si8 0.162 -1.773 2.920 +2.65 -0.25", "Si9 1.871 1.179 2.912 +2.65 -0.23", "Si10 0.268 2.097 -2.266 +2.76 -0.74", "C11 -1.599 -0.821 -0.166 -2.71 -1.02", "C12 1.810 -0.692 -0.303 -2.71 -0.89", "Si13 0.243 0.257 -4.803 +2.76 -0.83", "C14 0.195 2.045 -0.362 -2.71 -0.63", "C15 -1.479 -2.582 -2.828 -2.77 -0.64", "C16 -3.014 0.170 -2.818 -2.77 -0.47", "C17 3.346 0.211 -2.810 -2.73 -0.80"]}, "references": {"P_Si(+1)": "One P lies on a 4-fold site of Si, with 4 C at 1.82 Å. The site of Si that holds P is of kind 1 of 2, which has 4 C at 1.88 to 1.89 Å in the perfect crystal."}, "primitive_cell_Å": ["3.0779 0.0000 0.0000", "-1.5390 2.6655 0.0000", "0.0000 0.0000 10.0772"], "supercell_matrix": [[0, 4, 0], [2, -1, -1], [-5, -2, 0]], "nearest_image_Å": 12.3}, "run_times": ["r²SCAN relaxation in VASP, with core levels and a triplet's single point, 2 runs (160 to 161 atoms): 224 to 841 s each on 16 vCPUs (AMD EPYC, Intel Xeon).", "r²SCAN relaxation of the perfect cell in VASP, with core levels and Bader charges (160 atoms): 369 s on 16 vCPUs (AMD EPYC).", "r²SCAN single point in VASP, and its Bader charges in critic2, 3 runs (160 to 161 atoms): 183 to 301 s each on 16 vCPUs (AMD EPYC).", "r²SCAN single points without a core hole and with each, in VASP, from a semilocal warm-up, 4 runs (160 to 161 atoms): 296 to 959 s each on 16 vCPUs (AMD EPYC).", "HSE06 single point without a core hole, in VASP, from a semilocal warm-up, 3 runs (160 to 161 atoms): 429 to 651 s each on 16 vCPUs (AMD EPYC).", "HSE06 single point with a core hole, in VASP, from a semilocal warm-up, 8 runs (160 to 161 atoms): 384 to 755 s each on 16 vCPUs (AMD EPYC, Intel Xeon).", "PBEsol single points without a core hole and with each, in VASP, from a semilocal warm-up, 4 runs (160 to 161 atoms): 174 to 254 s each on 16 vCPUs (AMD EPYC, Intel Xeon).", "PBEsol single point without a core hole, in VASP, from a semilocal warm-up (160 atoms): 72 s on 16 vCPUs (AMD EPYC)."]}